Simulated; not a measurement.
{"formula": "Sr2DyNbO6", "space_group": "P2_1/c", "property": "electronic permittivity and Born charges", "method": {"name": "HSE06 perturbation theory, with the ions held, on the structure from r²SCAN", "program": "our DFT code", "known_error": "In our tests of HSE06 on 19 crystals without moments, the electronic permittivity was typically 2% from the measured one, and at worst 35% too low, but no tested crystal had 4f in the core."}, "notes": ["The indices and the reflectance, at normal incidence, hold well below the gap and above the vibrations, and the polarisability is by Clausius and Mossotti's relation. A single permittivity is a mean over directions, and the single index and the reflectance follow from the mean electronic permittivity. The principal indices are listed lowest first, and the birefringence is their spread.", "Tensors have x along a and y in the plane of a and b, and a Born tensor is that of the atom at its site's listed position, with a row for each direction of the field. An element's sites are numbered in the structure's order.", "The structure's stability wasn't tested in HSE06.", "The remaining notes are on the crystal's structure and ground state.", "Dy is calculated as trivalent, with its 4f electrons held in the core, so their moment and levels are left out. Its PAW file is pslibrary's, regenerated with an added f projector that was set by agreement with VASP.", "The gap in r²SCAN is usually too narrow, but the 4f levels that are left out, above all Pr's and Tb's, can really lie inside a wide gap, and make the real one narrower still."], "structure": {"cell": {"a": 5.806, "b": 5.887, "c": 10.067, "beta": 125.01}, "sites": [["Sr", "4e", 0.2583, 0.0375, 0.7496], ["Dy", "2a", 0, 0, 0], ["Nb", "2d", 0.5, 0, 0.5], ["O", "4e", 0.1837, 0.0243, 0.2654], ["O", "4e", 0.2676, 0.6968, 0.0416], ["O", "4e", 0.351, 0.2253, 0.0453]], "relaxed_in": "r²SCAN", "starting_structure": "a calculated one from the Open Quantum Materials Database"}, "values": {"electronic_permittivity": 4.02, "refractive_index": 2.01, "principal_refractive_indices": [2.0, 2.006, 2.009], "birefringence": 0.009, "reflectance_below_the_gap": 0.112, "electronic_polarisability_Å3_per_formula_unit": 16.9, "electronic_permittivity_tensor": [[4.03, 0, -0.01], [0, 4.02, 0], [-0.01, 0, 4.01]], "born_charges_e": [{"site": "Sr", "mean": 2.48, "tensor": [[2.53, -0.13, -0.07], [-0.15, 2.47, 0.04], [0.03, 0.09, 2.44]]}, {"site": "Dy", "mean": 4.58, "tensor": [[4.57, -0.33, 0.49], [0.24, 4.59, 0.07], [-0.38, 0.17, 4.58]]}, {"site": "Nb", "mean": 6.76, "tensor": [[6.76, -0.25, -0.34], [0.07, 6.74, -0.11], [0.17, -0.13, 6.76]]}, {"site": "O1", "mean": -2.72, "tensor": [[-1.97, -0.02, -0.35], [-0.08, -1.75, 0.12], [-0.33, 0.11, -4.44]]}, {"site": "O2", "mean": -2.71, "tensor": [[-3.34, 1.3, 0.17], [1.29, -2.97, -0.09], [0.2, -0.08, -1.83]]}, {"site": "O3", "mean": -2.72, "tensor": [[-2.88, -1.27, 0.16], [-1.32, -3.42, 0.27], [0.19, 0.29, -1.84]]}]}, "ground_state": {"method": "r²SCAN", "program": "our DFT code", "energy_above_hull_meV_per_atom": 0, "magnetic_order_without_4f_moments": "none"}, "notes_on_the_results": {"notes": ["The field's first k-mesh was too coarse, so HSE06's response is from a finer one."]}, "run_times": {"this_property": ["Our DFT code, HSE06 single point (20 atoms, 8 k-points): 45 s on 16 vCPUs (AMD EPYC).", "Our DFT code, HSE06 DFPT permittivity and Born charges with their ground state (20 atoms, 8 k-points): 6.7 min on 16 vCPUs (AMD EPYC).", "Our DFT code, HSE06 DFPT permittivity and Born charges with their ground state (20 atoms, 36 k-points): 12 min on 32 vCPUs (AMD EPYC).", "Our DFT code, r²SCAN DFPT permittivity and Born charges with their ground state, 2 runs (20 atoms): 38 s (8 k-points) and 2.3 min (36 k-points, 144-point k-mesh for the field's response in a reduced basis) on 16 vCPUs (AMD EPYC).", "Together these used 9.4 vCPU-hours."]}}